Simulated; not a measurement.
{"formula": "ZrO2", "space_group": "Pca2_1", "property": "a dopant's or impurity's charge states, levels and formation energy", "of": {"defect": "Ga on Zr's site"}, "series": ["Guests on Zr's site in ZrO2 (Pca2_1)", "Ga on Zr's site in different crystals"], "results": {"r²SCAN": {"method": {"name": "r²SCAN supercell at one k-point, searched from several starting structures in PBEsol, corrected for its size, and set against HSE06's band edges, with the energies of the states that are stable or nearly so from a larger supercell of 192 atoms", "program": "VASP 6.6.1 for the supercells and the alignment of the band edges, and our DFT code for the host's permittivities, gap in HSE06 and competing phases, with our own scripts for the search, the relaxations and the size correction", "known_error": "As it's run here, 23 levels of single acceptors were 0.20 eV from measured ones on average, or 48% of their mean depth, and mostly too deep. It gave no value for 1 more, which may be the harder ones. The tests of the method as it's run here weren't blind: the calculation, and our rules for which values count, were refined after results on those cases had been seen, though nothing was fitted to them. With earlier builds and no larger supercell, a blind test missed our pass mark on 15 acceptors, whose depths were 0.20 eV from measured ones on average (75% of the mean depth), and mostly too large. Formation energies were checked only for 8 interstitial 3d metals in Si, and were 0.43 eV (16%) from measured ones on average, and mostly too low.", "formation_energies": "They are VASP's, all lowered by 0.04 eV, which is our DFT code's difference from it on single points at a charge of −1, each with its own elements. That is because VASP's PAW files here are lighter."}, "values": {"host_band_gap_in_HSE06_eV": 5.5, "stable_charges": [1, -1], "further_charges_may_be_stable": true, "transition_levels": [{"charges": "+1/-1", "above_valence_band_eV": 1.09, "below_conduction_band_eV": 4.41}], "formation_energy_with_fermi_level_at_valence_band_top_eV": {"+1": 1.31, "0": 2.53, "-1": 3.48}, "formation_energy_with_fermi_level_in_mid_gap_eV": 0.74, "growth_for_these_energies": {"favours_the_defect": "most", "chemical_potentials_from_elements_at_0_K_eV": {"Ga": -3.57, "Zr": -8.99}, "in_equilibrium_with": ["O₂ gas at 1000 K and 1 bar", "solid Ga₂O₃ from the Materials Project"]}}, "bader_charges": {"method": "Bader's partition of r²SCAN's density in our DFT code, on VASP's structures and spins, in units of e. They are usually much smaller than formal charges.", "by_the_cell's_charge": {"+1": {"guest": 2.02, "atom_that_it_replaces": 2.69, "nearest_neighbours": [{"element": "O", "count": 5, "mean_charge": -1.21, "in_the_perfect_crystal": -1.35}]}, "−1": {"guest": 2.01, "atom_that_it_replaces": 2.69, "nearest_neighbours": [{"element": "O", "count": 6, "mean_charge": -1.34, "in_the_perfect_crystal": -1.35}]}, "−3": {"guest": 0.93, "atom_that_it_replaces": 2.69, "nearest_neighbours": [{"element": "O", "count": 6, "mean_charge": -1.31, "in_the_perfect_crystal": -1.35}]}}}, "second_code": {"method": "Our DFT code repeated the stable states in r²SCAN as single points on VASP's structures and spins, with its own PAW files and its own energies of the elements. It then searched each for a lower electronic state, with the spin free and the atoms held. The structures, the band edges, any change in a larger supercell and any hydrogen-like estimate are taken from the first calculation, so those aren't checked.", "levels_above_valence_band": {"(+1/−1)": {"VASP_eV": 1.09, "dft_eV": 1.12, "difference_as_percent_of_the_gap": 0.5}}, "formation_energy_from_the_elements_in_mid_gap": {"VASP_eV": 6.2, "dft_eV": 6.16, "difference_as_percent": -0.7}, "search_by_charge": {"+1": "It found no state more than 0.05 eV lower.", "−1": "It found no state more than 0.05 eV lower.", "−3": "It found no state more than 0.05 eV lower."}}, "g0w0": {"method": "Our DFT code ran G₀W₀ from r²SCAN, without spin–orbit coupling, on the host's own cell, with a k-mesh of 3×3×3, and on the defect's closed shells, with the supercell's 96 sites and one k-point. A closed shell's quasiparticle gives the level with the atoms held, and our own code corrects that for the cell's size, taking its charge as a point. VASP's energy of the relaxation that follows is added where an electron leaves, and subtracted where one arrives. A level that takes several electrons at once is the mean of its steps. These levels weren't converged in the cell's size or checked against measurements, and a d or f level can depend strongly on the functional from which G₀W₀ starts.", "host's_gap_eV": 5.74, "levels": {"(+1/−1)": {"r²SCAN's_level_as_percent_of_HSE06's_gap": 20, "no_value_in_G₀W₀": "Some of the charge went to a band."}}}}, "HSE06": {"method": {"name": "HSE06 supercell at one k-point, with the atoms relaxed from where r²SCAN left them after a search in PBEsol, and corrected for its size, with r²SCAN's changes of energy in a larger supercell of 192 atoms", "program": "Our DFT code, after the semilocal runs in VASP 6.6.1, with our own scripts for the search, the relaxations and the size correction", "known_error": "As it's run here, 22 levels of single acceptors were 0.12 eV from measured ones on average, or 29% of their mean depth. It gave no value for 2 more, which may be the harder ones. The tests of the method as it's run here weren't blind: the calculation, and our rules for which values count, were refined after results on those cases had been seen, though nothing was fitted to them."}, "values": {"host_band_gap_eV": 5.53, "stable_charges": null, "transition_levels": [{"charges": "+1/-1", "above_valence_band_eV": 1.27, "below_conduction_band_eV": 4.26}, {"charges": "-1/-3", "above_valence_band_eV": null, "below_conduction_band_eV": null}]}}, "DD-RSH-CAM": {"method": {"name": "DD-RSH-CAM supercell at one k-point, with the atoms relaxed from where r²SCAN left them after a search in PBEsol, and corrected for its size, with r²SCAN's changes of energy in a larger supercell of 192 atoms", "program": "Our DFT code, after the semilocal runs in VASP 6.6.1, with our own scripts for the search, the relaxations and the size correction", "known_error": "As it's run here, 20 levels of single acceptors were 0.53 eV from measured ones on average, or 122% of their mean depth, and mostly too deep. We count that as a miss. It gave no value for 4 more, which may be the harder ones. The tests of the method as it's run here weren't blind: the calculation, and our rules for which values count, were refined after results on those cases had been seen, though nothing was fitted to them."}, "values": {"host_band_gap_eV": 6.48, "stable_charges": null, "transition_levels": [{"charges": "+1/-1", "above_valence_band_eV": 1.95, "below_conduction_band_eV": 4.53}, {"charges": "-1/-3", "above_valence_band_eV": null, "below_conduction_band_eV": null}]}}}, "formation_energy_from_the_elements_in_mid_gap": {"about": "The guest comes from its element at 0 K, and any atom that it replaces returns to its own, so no compound limits their chemical potentials. The Fermi level is in the middle of HSE06's gap, and each method has its own lowest charge there. The elements have r²SCAN's structures and magnetic orders in each method, but for weak moments and moves worth under 0.05 eV, and any change that r²SCAN found in a larger supercell is added in each. Unless it's noted otherwise, the r²SCAN and rev-vdW-DF2 values are VASP's, shifted by our DFT code's difference from it on single points in r²SCAN. The HSE06 value comes from the same code and supercells as its levels, with no dispersion forces. The rev-vdW-DF2 value comes from single points in VASP on r²SCAN's structures and spins, at each charge within 0.5 eV of the lowest in r²SCAN. HSE06's and rev-vdW-DF2's formation energies haven't been checked against measurements. HSE06's value rests on elemental Zr, and a hybrid is poorly suited to a metal with partly filled d bands.", "r²SCAN": {"program": "VASP, shifted towards our DFT code", "charge": -1, "energy_eV": 6.16}, "HSE06": {"program": "our DFT code", "charge": -1, "energy_eV": 6.17, "by_charge_with_fermi_level_at_valence_band_top_eV": {"+1": 6.4, "−1": 8.93}}, "rev-vdW-DF2": {"program": "VASP, shifted towards our DFT code", "charge": -1, "energy_eV": 5.85}, "agreement": {"on_the_sign": "they agree", "spread_eV": 0.32, "spread_as_percent_of_the_mean_size": 5}}, "explaining_quantities": {"about": "These are for the first supercell, and the charges that came out stable, except those whose energy is only an estimate. Each functional relaxes from the last one's structure, and stops once it's predicted to gain under 8 meV more (16 in r²SCAN, after its first step), so distances may be a few hundredths of an Å off its own minimum, or still the last one's. One k-point can split bonds that should be equal, by as much as 6% for a soft centre in a narrow gap, and so a splitting of that size doesn't show a real distortion. A guest's move off its site may be false too. Orbitals are Kohn–Sham ones at the supercell's one k-point, which misses the band edges, and count from that functional's own valence-band top with no correction for the cell's charge, so they aren't transition levels. The nearest atoms needn't all be bonded.", "host_band_edges_on_r²SCAN's_structure_with_the_mean_potentials_aligned": {"r²SCAN": {"valence_band_top_eV": 0.0, "conduction_band_bottom_eV": 4.39}, "HSE06": {"valence_band_top_eV": -0.73, "conduction_band_bottom_eV": 4.77}}, "host_static_permittivity_in_r²SCAN_principal_values": [21.9, 27.6, 28.1], "r²SCAN": {"moments_and_shares": "within VASP's atomic spheres", "nearest_atoms_of_the_replaced_atom_Å": {"O": [2.04, 2.13, 2.14, 2.16, 2.16, 2.26, 2.26]}, "by_charge": {"+1": {"nearest_atoms_Å": {"O": [1.87, 1.92, 1.98, 2.03, 2.05, 2.42, 2.48]}, "guest_off_its_site_Å": 0.38, "largest_move_of_a_host_atom_Å": 1.03, "the_cell's_moment_μB": 0, "highest_filled_orbital": {"eV": -0.06, "percent_on_the_guest": 0}, "lowest_empty_orbital": {"eV": 3.63, "percent_on_the_guest": 1}}, "-1": {"nearest_atoms_Å": {"O": [1.95, 2.0, 2.03, 2.06, 2.09, 2.23, 2.72]}, "guest_off_its_site_Å": 0.19, "largest_move_of_a_host_atom_Å": 0.27, "the_cell's_moment_μB": 0, "highest_filled_orbital": {"eV": -0.05, "percent_on_the_guest": 0}, "lowest_empty_orbital": {"eV": 4.44, "percent_on_the_guest": 1}}, "-3": {"is_settled": false, "nearest_atoms_Å": {"O": [2.12, 2.31, 2.33, 2.33, 2.5, 2.59, 2.63]}, "guest_off_its_site_Å": 0.15, "largest_move_of_a_host_atom_Å": 0.36, "the_cell's_moment_μB": 0, "highest_filled_orbital": {"eV": 3.47, "percent_on_the_guest": 50}, "lowest_empty_orbital": {"eV": 4.45, "percent_on_the_guest": 0}}}}, "HSE06": {"moments_and_shares": "Hirshfeld's and Voronoi's, in our DFT code", "nearest_atoms_of_the_replaced_atom_Å": {"O": [2.04, 2.13, 2.13, 2.15, 2.16, 2.26, 2.29]}, "by_charge": {"+1": {"is_settled": false, "nearest_atoms_Å": {"O": [1.92, 1.96, 2.02, 2.04, 2.42, 2.61]}, "guest_off_its_site_Å": 0.4, "largest_move_of_a_host_atom_Å": 1.09, "the_cell's_moment_μB": 0, "highest_filled_orbital": {"eV": -0.07, "percent_on_the_guest": 0}, "lowest_empty_orbital": {"eV": 5.36, "percent_on_the_guest": 2}}, "-1": {"is_settled": false, "nearest_atoms_Å": {"O": [1.95, 1.98, 2.04, 2.07, 2.08, 2.25, 2.79]}, "guest_off_its_site_Å": 0.2, "largest_move_of_a_host_atom_Å": 0.31, "the_cell's_moment_μB": 0, "highest_filled_orbital": {"eV": -0.07, "percent_on_the_guest": 0}, "lowest_empty_orbital": {"eV": 5.58, "percent_on_the_guest": 0}}, "-3": {"is_settled": false, "nearest_atoms_Å": {"O": [2.15, 2.37, 2.37, 2.39, 2.56, 2.64, 2.66]}, "guest_off_its_site_Å": 0.16, "largest_move_of_a_host_atom_Å": 0.4, "the_cell's_moment_μB": 0, "highest_filled_orbital": {"eV": 3.65, "percent_on_the_guest": 46}, "lowest_empty_orbital": {"eV": 5.59, "percent_on_the_guest": 0}}}}, "DD-RSH-CAM": {"moments_and_shares": "Hirshfeld's and Voronoi's, in our DFT code", "nearest_atoms_of_the_replaced_atom_Å": {"O": [2.04, 2.12, 2.12, 2.13, 2.17, 2.26, 2.32]}, "by_charge": {"+1": {"is_settled": false, "nearest_atoms_Å": {"O": [1.92, 1.95, 2.0, 2.0, 2.42, 2.69]}, "guest_off_its_site_Å": 0.42, "largest_move_of_a_host_atom_Å": 1.12, "the_cell's_moment_μB": 0, "highest_filled_orbital": {"eV": -0.06, "percent_on_the_guest": 0}, "lowest_empty_orbital": {"eV": 6.39, "percent_on_the_guest": 2}}, "-1": {"is_settled": false, "nearest_atoms_Å": {"O": [1.95, 1.97, 2.03, 2.06, 2.09, 2.26, 2.83]}, "guest_off_its_site_Å": 0.19, "largest_move_of_a_host_atom_Å": 0.33, "the_cell's_moment_μB": 0, "highest_filled_orbital": {"eV": -0.07, "percent_on_the_guest": 0}, "lowest_empty_orbital": {"eV": 6.54, "percent_on_the_guest": 0}}, "-3": {"is_settled": false, "nearest_atoms_Å": {"O": [2.14, 2.34, 2.38, 2.4, 2.57, 2.67, 2.68]}, "guest_off_its_site_Å": 0.17, "largest_move_of_a_host_atom_Å": 0.41, "the_cell's_moment_μB": 0, "highest_filled_orbital": {"eV": 4.04, "percent_on_the_guest": 48}, "lowest_empty_orbital": {"eV": 6.53, "percent_on_the_guest": 0}}}}}, "structure": {"host": {"relaxed_in": "r²SCAN", "relaxed_by": "our DFT code", "cell": {"a": 5.286, "b": 5.072, "c": 5.097}, "sites": [["Zr", "4a", 0.0306, 0.2335, 0], ["O", "4a", 0.1342, 0.4323, 0.3583], ["O", "4a", 0.2294, 0.9637, 0.7512]], "starting_structure": "a calculated one from the Materials Project"}, "defect_in_r²SCAN": {"supercell_vectors_Å": [[10.572, 0.0, 0.0], [5.286, -10.144, 0.0], [5.286, 0.0, -10.195]], "the_16_nearest_atoms_from_the_guest_by_charge_Å": {"+1": [["O", -1.41, -0.75, 0.98], ["O", 0.03, 1.6, -1.07], ["O", 1.22, -1.15, 1.05], ["O", 0.96, -1.02, -1.46], ["O", 0.5, 1.22, 1.56], ["O", 1.53, 1.48, -1.14], ["O", -1.74, -0.79, -1.58], ["Zr", -0.39, -2.12, 2.31], ["O", -2.1, 1.93, 1.46], ["Zr", 2.26, 0.28, 2.3], ["Zr", 2.58, -2.1, -0.27], ["O", -0.93, -3.09, -0.97], ["Zr", -2.73, -2.09, -0.27], ["Zr", -0.39, -2.06, -2.78], ["Zr", 2.24, 0.22, -2.87], ["Zr", -0.37, 2.94, 2.28]], "-1": [["O", -0.97, 1.47, -0.83], ["O", 0.46, 0.92, 1.71], ["O", -1.4, -1.04, 1.03], ["O", 1.65, 0.92, -0.83], ["O", 0.83, -1.38, -1.32], ["O", 1.2, -1.47, 1.19], ["O", -1.86, -1.27, -1.52], ["O", -2.19, 1.61, 1.73], ["Zr", 2.23, -0.1, 2.42], ["Zr", 2.16, -0.1, -2.63], ["Zr", -0.4, -2.43, 2.36], ["Zr", 2.49, -2.46, -0.12], ["Zr", -0.41, 2.6, 2.44], ["O", 0.44, 0.91, -3.45], ["Zr", 2.52, 2.59, -0.12], ["Zr", -0.43, -2.45, -2.64]], "-3, not settled": [["O", -0.83, 1.79, -0.77], ["O", -1.47, -1.21, 1.32], ["O", 0.65, 0.9, 2.05], ["O", 1.95, 0.96, -0.86], ["O", 1.37, -1.61, 1.34], ["O", -1.7, -1.33, -1.43], ["O", 1.34, -1.74, -1.45], ["O", -2.03, 1.58, 1.81], ["Zr", 2.34, -0.15, 2.51], ["Zr", 2.34, -0.15, -2.55], ["Zr", -0.27, -2.46, 2.48], ["O", 0.61, 0.9, -3.34], ["Zr", -0.26, -2.46, -2.54], ["O", -3.41, 0.85, -0.72], ["Zr", -2.6, -2.49, -0.02], ["Zr", -0.28, 2.57, 2.53]]}}}, "notes": {"on all the methods": ["Charges from +1 to −3 were calculated, in a supercell of 96 atoms whose images lie 10.6 Å apart. There, at one mean-value k-point, away from Γ, VASP relaxed 93 defect structures with PBEsol, and then, with r²SCAN, the best at each charge that the defect held. A relaxation stops, often at its first step in the second functional, once it is predicted to gain under 4 meV more in the first or 8 meV in the second (16 after its first step), and that gain is counted. One that runs out of steps may have up to 50 meV left. The size correction (after Kumagai and Oba) uses a static permittivity of 22 to 28 by axis. Of the structures in PBEsol, 44 began from random distortions, at charges of +1, 0, −1, −2 and −3, and ten of these came to no usable end. Where PBEsol left other forms near the best there, the lowest few were relaxed in r²SCAN too. Last, three in PBEsol began from the best structure of a nearby charge. That stage found no clearly lower state that is counted.", "This Ga has no valence electron left to give once the defect's charge is −1, so at +1 the further holes are on the host's atoms.", "Only the nearest neighbours are listed, so longer bonds may be left out.", "Every value leaves out spin–orbit coupling, which in r²SCAN hardly changes the host's gap.", "The host was relaxed with its symmetry kept. On a coarser k-mesh that both codes took, VASP's gap with the supercell's PAW files differs from our DFT code's in HSE06 by +0.004 eV (+0.1%), and in DD-RSH-CAM by +0.013 eV (+0.2%).", "DD-RSH-CAM's share of exact exchange comes from the electronic permittivity in r²SCAN, and wasn't made self-consistent. Fitted to the screening in the random-phase approximation on r²SCAN's bands, its inverse range is 1.49 Å⁻¹.", "The search can still miss a lower structure. In 91 settled defects of a random sample, twelve further random starting structures at each charge that they held lowered the least energy at some Fermi level by over 0.1 eV in 11, in r²SCAN's first supercell. The median of those falls was 0.4 eV (17% of the gap), and the largest 1.9 eV. Counting unstable charges too, 27 of 424 states fell by over 0.1 eV. This record's values include no such further random structures.", "To scale any error here, 0.1 eV is 1.8% of this crystal's gap in HSE06. The tests and other runs of ours that the methods' notes cite mostly used earlier builds of the programs."], "on r²SCAN": ["Aligned by the mean electrostatic potential, HSE06's valence-band top lies 0.73 eV below r²SCAN's, and its conduction-band bottom 0.38 eV above r²SCAN's, whose gap is 4.39 eV with the supercell's settings. Unless it is said below, a deep level stays put while those edges move, so its depth changes by that edge's shift.", "With r²SCAN, VASP also relaxed the states that are stable or nearly so in a larger supercell, of 192 atoms whose images lie 14.4 Å apart, and corrected them likewise. That changed their energies by −0.02 eV at +1, +0.01 eV at 0, +0.01 eV at −1, −0.01 eV at −2 and −0.01 eV at −3. The results include those changes, while the structures and the relaxation that follows a capture are the first cell's. Any other charge takes the change of the nearest one that was repeated. Counting from the valence-band top, the first cell alone gave (+1/−1) at 1.07 eV; (−1/−3) at 5.21 eV. Not all of that is settled.", "The level (+1/−1) takes more than one electron at once (negative U), and there the charge 0 lies 0.13 eV higher.", "At a charge of −1, it has 6 O at 1.95 to 2.23 Å, where Zr had 7 O at 2.04 to 2.27 Å (of which 1 O is now 2.72 Å away). At a charge of +1, it has 5 O at 1.87 to 2.05 Å, where Zr had 7 O at 2.04 to 2.27 Å (of which 2 O are now 2.42 to 2.48 Å away), and lies 0.4 Å off the site, and one O atom has moved 1.0 Å off its site, and two O have formed a bond of 1.51 Å. At a charge of −3, it has 6 O at 2.12 to 2.59 Å, where Zr had 7 O at 2.04 to 2.27 Å (of which 1 O is now 2.63 Å away).", "The following capture's numbers are only for information, and aren't settled, since its level may in truth be shallow. At a charge of 0 the defect can capture an electron from the conduction-band bottom, which frees 4.54 eV. The atoms then move, by 2.3 amu^½ Å in mass-weighted distance, and give 1.15 eV to phonons, so the emission peaks at 3.39 eV. Of that relaxation, 0.31 eV is the correction for the cell's size, mostly for the ions' polarisation beyond it. The motion and its forces are only those within the cell. By the forces that set off that motion, the phonons' mean energy is 53 meV, and so the Huang–Rhys factor is 22. That makes the band 0.58 eV wide at half its height in the cold, and 0.66 eV at 300 K. The two states' parabolas cross 2.5 eV up, which is the classical barrier to capture without light. Any error in HSE06's gap passes into these energies. This capture is at the level (0/−1), 0.95 eV above the valence-band top and 4.54 eV below the conduction-band bottom. That isn't among the levels above, since the state at a charge of 0 misses being stable by 0.13 eV where it comes nearest. In that state, with one unpaired electron and 58% of the atoms' spin on one O, it has 6 O at 1.97 to 2.09 Å, where Zr had 7 O at 2.04 to 2.27 Å (of which 1 O is now 2.73 Å away).", "At a charge of −3, but for the move of the conduction-band bottom to HSE06's, electrons are bound hardly more deeply than in the perfect crystal, if at all, and may lie on the host. So that charge isn't counted. Whether a charge more negative than −1 is stable isn't known, since that turns on an energy that this method can't give.", "These numbers aren't settled, and are only for information. With the Fermi level at the valence-band top, the formation energy came out at 8.77 eV at a charge of −2 and 13.88 eV at −3. Counted from the valence-band top, the runs put the level (−1/−3) at 5.20 eV.", "O₂ is taken as no richer than at 1000 K and 1 bar, and all else is at 0 K. With the Fermi level less than 2.01 eV below the conduction-band bottom its energy is below zero, so it would form until it had pushed the Fermi level back.", "HSE06 often makes so wide a gap too narrow, by a few tenths of an eV or, in the widest, by over 2 eV, so levels may lie further from one edge or both than is given, and one just inside the true gap may be missed. The edges' error also passes into the formation energies of charged states, and of those with a shallow or localised carrier.", "The chemical potentials rest on energies at 0 K in r²SCAN, by our DFT code, of the elements, the host and any competing phases, each relaxed within its symmetry and searched for lower magnetic states in small cells. Those phases were picked from lists of known and predicted crystals by earlier calculations and learned potentials' estimates, so one may have been missed. Unmeasured cells that seem to be only the host with a little of the guest weren't counted.", "Between the charges +1 and −1 this Ga's Bader charge changes by only 0.01 e, so the carriers that make that difference probably lie mostly on the host's atoms."], "on HSE06": ["Our DFT code then relaxed the perfect cell and five of the defect's structures in HSE06, on the same lattice. The perfect cell's atoms moved by up to 0.02 Å, which gained 0.05 eV, and the defect's structures were given the same moves beforehand. The valence-band top and the gap of 5.53 eV are HSE06's by our DFT code for the crystal's own cell, whose atoms were relaxed likewise, but on a k-mesh and with its symmetry kept. That widened the gap by 0.03 eV.", "The study in r²SCAN has these doubts. At a charge of −3, but for the move of the conduction-band bottom to HSE06's, electrons are bound hardly more deeply than in the perfect crystal, if at all, and may lie on the host. So that charge isn't counted. Whether a charge more negative than −1 is stable isn't known, since that turns on an energy that this method can't give. The hybrid started only from its structures, so a level beside a charge of −3 isn't settled here either.", "At each structure's end our DFT code searched for a lower electronic state, with the net spin free. The atoms were held in that search, so it can miss a state that is lower only once they have moved. For the states that count it found none more than 0.03 eV lower.", "With r²SCAN, VASP also relaxed the states that are stable or nearly so in a larger supercell, of 192 atoms whose images lie 14.4 Å apart, and corrected them likewise. That changed their energies by −0.02 eV at +1, +0.01 eV at 0, +0.01 eV at −1, −0.01 eV at −2 and −0.01 eV at −3. HSE06 wasn't run in that cell, and its energies at those charges are given the same changes. Any other charge takes the change of the nearest one that was repeated.", "As the Fermi level rises through the gap, the defect's charge seems to go from +1 to −1, then −3. (+1/−1) lies 1.27 eV above the valence-band top and 4.26 eV below the conduction-band bottom. It takes more than one electron at once (negative U), and there the charge 0 lies 0.38 eV higher. (−1/−3) isn't settled, and came out 5.22 eV above the valence-band top and 0.31 eV below the conduction-band bottom. It takes more than one electron at once (negative U), and there the charge −2 lies 0.15 eV higher.", "Counting from the valence-band top, the study from r²SCAN's energies, in HSE06's gap of 5.50 eV on r²SCAN's structure, has (+1/−1) at 1.09 eV; (−1/−3) at 5.20 eV. Not all of that study's levels are settled.", "At a charge of −1, it has 6 O at 1.95 to 2.25 Å, where Zr had 7 O at 2.04 to 2.29 Å (of which 1 O is now 2.79 Å away). At a charge of −3, it has 5 O at 2.15 to 2.56 Å, where Zr had 7 O at 2.04 to 2.29 Å (of which 2 O are now 2.65 Å away).", "The defect's own relaxation in HSE06 gained 0.06 eV at +1, 0.06 eV at 0, 0.02 eV at −1, 0.10 eV at −2 and 0.05 eV at −3.", "The following capture's numbers are only for information, and aren't settled, since one of its two states isn't counted as stable. At a charge of 0 the defect can capture an electron from the conduction-band bottom, which frees 4.64 eV. The atoms then move, by 2.8 amu^½ Å in mass-weighted distance, and give 1.37 eV to phonons, so the emission peaks at 3.26 eV. Of that relaxation, 0.33 eV is the correction for the cell's size, mostly for the ions' polarisation beyond it. The motion and its forces are only those within the cell. By the forces that set off that motion, the phonons' mean energy is 50 meV, and so the Huang–Rhys factor is 28. That makes the band 0.62 eV wide at half its height in the cold, and 0.71 eV at 300 K. The two states' parabolas cross 1.9 eV up, which is the classical barrier to capture without light. Any error in HSE06's gap passes into these energies. This capture is at the level (0/−1), 0.89 eV above the valence-band top and 4.64 eV below the conduction-band bottom. That isn't among the levels above, since the state at a charge of 0 misses being stable by 0.38 eV where it comes nearest. In that state, with one unpaired electron and 77% of the atoms' spin on one O, it has 6 O at 1.98 to 2.07 Å, where Zr had 7 O at 2.04 to 2.29 Å (of which 1 O is now 2.81 Å away), and lies 0.3 Å off the site.", "HSE06 often makes so wide a gap too narrow, by a few tenths of an eV or, in the widest, by over 2 eV, so levels may lie further from one edge or both than is given, and one just inside the true gap may be missed."], "on DD-RSH-CAM": ["Our DFT code then relaxed the perfect cell and five of the defect's structures in DD-RSH-CAM, on the same lattice. The perfect cell's atoms moved by up to 0.06 Å, which gained 0.20 eV, and the defect's structures were given the same moves beforehand. The valence-band top and the gap of 6.48 eV are DD-RSH-CAM's by our DFT code for the crystal's own cell, whose atoms were relaxed likewise, but on a k-mesh and with its symmetry kept. That widened the gap by 0.08 eV. DD-RSH-CAM's share of exact exchange falls from 100% at short range to 20% at long range, which is the inverse of the crystal's electronic permittivity, and is half way between at 0.3 Å. Where a band edge is made of d levels whose shell isn't full, DD-RSH-CAM's gap can be far too wide: by 1 to 3 eV in the monoxides from MnO to NiO (Liu et al., 2020, J. Phys.: Condens. Matter 32, 015502). In our tests it is 0.7 eV too wide in TiO₂, whose shell is empty, and in LiCoO₂, whose cobalt has no moment, it is 6.5 eV where HSE06 gives 4.2.", "The study in r²SCAN has these doubts. At a charge of −3, but for the move of the conduction-band bottom to HSE06's, electrons are bound hardly more deeply than in the perfect crystal, if at all, and may lie on the host. So that charge isn't counted. Whether a charge more negative than −1 is stable isn't known, since that turns on an energy that this method can't give. The hybrid started only from its structures, so a level beside a charge of −3 isn't settled here either.", "At each structure's end our DFT code searched for a lower electronic state, with the net spin free. The atoms were held in that search, so it can miss a state that is lower only once they have moved. For the states that count it found none more than 0.03 eV lower.", "With r²SCAN, VASP also relaxed the states that are stable or nearly so in a larger supercell, of 192 atoms whose images lie 14.4 Å apart, and corrected them likewise. That changed their energies by −0.02 eV at +1, +0.01 eV at 0, +0.01 eV at −1, −0.01 eV at −2 and −0.01 eV at −3. DD-RSH-CAM wasn't run in that cell, and its energies at those charges are given the same changes. Any other charge takes the change of the nearest one that was repeated.", "As the Fermi level rises through the gap, the defect's charge seems to go from +1 to −1, then −3. (+1/−1) lies 1.95 eV above the valence-band top and 4.53 eV below the conduction-band bottom. It takes more than one electron at once (negative U), and there the charge 0 lies 0.22 eV higher. (−1/−3) isn't settled, and came out 5.91 eV above the valence-band top and 0.57 eV below the conduction-band bottom. It takes more than one electron at once (negative U), and there the charge −2 lies 0.17 eV higher.", "Counting from the valence-band top, the study from r²SCAN's energies, in HSE06's gap of 5.5 eV, has (+1/−1) at 1.09 eV; (−1/−3) at 5.20 eV. That puts (+1/−1) 4.41 eV and (−1/−3) 0.30 eV below HSE06's conduction-band bottom. Not all of that study's levels are settled.", "At a charge of −1, it has 6 O at 1.95 to 2.26 Å, where Zr had 7 O at 2.03 to 2.33 Å (of which 1 O is now 2.83 Å away). At a charge of −3, it has 5 O at 2.14 to 2.57 Å, where Zr had 7 O at 2.03 to 2.33 Å (of which 2 O are now 2.67 Å away).", "The defect's own relaxation in DD-RSH-CAM gained 0.12 eV at +1, 0.13 eV at 0, 0.03 eV at −1, 0.15 eV at −2 and 0.11 eV at −3.", "The following capture's numbers are only for information, and aren't settled, since one of its two states isn't counted as stable. At a charge of 0 the defect can capture an electron from the conduction-band bottom, which frees 4.74 eV. The atoms then move, by 3.1 amu^½ Å in mass-weighted distance, and give 1.53 eV to phonons, so the emission peaks at 3.21 eV. Of that relaxation, 0.34 eV is the correction for the cell's size, mostly for the ions' polarisation beyond it. The motion and its forces are only those within the cell. By the forces that set off that motion, the phonons' mean energy is 50 meV, and so the Huang–Rhys factor is 31. That makes the band 0.65 eV wide at half its height in the cold, and 0.75 eV at 300 K. The two states' parabolas cross 1.7 eV up, which is the classical barrier to capture without light. Any error in DD-RSH-CAM's gap passes into these energies. This capture is at the level (0/−1), 1.74 eV above the valence-band top and 4.74 eV below the conduction-band bottom. That isn't among the levels above, since the state at a charge of 0 misses being stable by 0.22 eV where it comes nearest. In that state, with one unpaired electron and 84% of the atoms' spin on one O, it has 6 O at 1.97 to 2.08 Å, where Zr had 7 O at 2.03 to 2.33 Å (of which 1 O is now 2.86 Å away), and lies 0.3 Å off the site."]}, "run_times": ["HSE06 single point, with a search for lower states, in our DFT code, 2 runs (96 atoms): 10 to 15 s each on one H200.", "HSE06 relaxation, with a search for lower states, in our DFT code, 6 runs (96 atoms): 14 to 30 s each on one H200.", "HSE06 band edges of the host in our DFT code (12 atoms): 16 s on 16 vCPUs (AMD EPYC).", "HSE06 relaxation of the host's own cell in our DFT code (12 atoms): 37 s on 8 vCPUs (AMD EPYC).", "HSE06 band edges of the host in our DFT code (12 atoms): 73 s on 8 vCPUs (Intel Xeon).", "DD-RSH-CAM single point, with a search for lower states, in our DFT code, 2 runs (96 atoms): 13 to 26 s each on one H200.", "DD-RSH-CAM relaxation, with a search for lower states, in our DFT code, 6 runs (96 atoms): 19 to 60 s each on one H200.", "DD-RSH-CAM band edges of the host in our DFT code (12 atoms): 26 s on 16 vCPUs (AMD EPYC).", "DD-RSH-CAM relaxation of the host's own cell in our DFT code (12 atoms): 79 s on 8 vCPUs (AMD EPYC).", "DD-RSH-CAM band edges of the host in our DFT code (12 atoms): 36 s on 8 vCPUs (AMD EPYC).", "HSE06 single point of a reference in our DFT code, 2 runs (2 to 4 atoms): 37 to 41 s each on 8 vCPUs (AMD EPYC).", "r²SCAN single point, with a search for lower states, in our DFT code, 4 runs (96 atoms): 51 to 101 s each on 8 vCPUs (AMD EPYC, Intel Xeon).", "r²SCAN single point of a reference in our DFT code, 2 runs (2 to 4 atoms): 4 to 8 s each on 8 vCPUs (AMD EPYC).", "G₀W₀ of the host in our DFT code (12 atoms): 18 s on 16 vCPUs (AMD EPYC).", "G₀W₀ of a doped supercell in our DFT code, 2 runs (96 atoms): 112 to 113 s each on 16 vCPUs (AMD EPYC)."]}